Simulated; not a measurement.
{"formula": "Mg3Au2Ge", "space_group": "P4/mmm", "property": "band gap", "method": {"name": "HSE06, without phonons or spin–orbit coupling", "program": "dft", "known_error": "In our tests HSE06 closed several narrow gaps, of up to 0.3 eV, and an optical one of 0.75 eV. A zero can also be false where the real crystal has a lower symmetry."}, "structure": {"cell": {"a": 3.295, "c": 9.924}, "sites": [["Mg", "1a", 0, 0, 0], ["Mg", "2g", 0, 0, 0.3251], ["Au", "2h", 0.5, 0.5, 0.1632], ["Ge", "1d", 0.5, 0.5, 0.5]], "relaxed_in": "r²SCAN", "starting_structure": "a calculated one from the Alexandria database"}, "values": {"band_gap_eV": 0.0, "band_gap_with_spin_orbit_eV": null}, "ground_state": {"method": "r²SCAN", "program": "dft", "energy_above_hull_meV_per_atom": 78, "band_gap_eV": 0.0, "band_gap_with_spin_orbit_eV": 0.0, "magnetic_order": "none"}, "notes_on_the_results": {"notes": ["HSE06 with spin–orbit coupling wasn't run, since so plain a metal would have no gap with it either."]}, "run_times": {"this_property": ["HSE06 single point with band energies (6 atoms, 128 k-points, bands at 2 k-points): 12 s on 16 vCPUs (AMD EPYC)."]}}